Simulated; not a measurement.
{"formula": "NbV2Pd8", "space_group": "C2/m", "property": "electric field gradients and quadrupole couplings", "method": {"name": "r²SCAN", "program": "our DFT code", "known_error": "In our tests on 74 crystals, none a known magnet or with a U, 83 quadrupole couplings lay typically 10% from the measured ones, but small ones can be far off, and in four salts with nearly degenerate d orbitals Fe's Mössbauer splittings were mostly 1.6 to 3 times too large."}, "notes": ["The gradients are for atoms at rest. Vzz is the tensor's principal value of largest size. A coupling is the size of eQVzz/h, for the isotope's tabulated quadrupole moment Q (Stone, IAEA, INDC(NDS)-0833, 2021). A site's number counts its element's sites in the structure's order.", "The gradients are those of the magnetic state, whose order, uneven filling of the orbitals or slight distortion can give a site a gradient or an asymmetry that the structure's symmetry forbids. Where it makes a site's atoms differ, the largest is given. An NQR line leaves out the hyperfine field of that order, which would split it.", "The remaining notes are on the crystal's structure and ground state.", "r²SCAN can give a metal moments that are too large, or that the real one lacks, and can choose the wrong order."], "caution": "Some of these results are doubtful; see the notes after them.", "values": {"sites": {"Nb": {"Vzz_1e21_V_per_m2": -1.96, "asymmetry": 0.91, "Vzz_axis": "at 23° to its shortest bond (to Pd)", "isotope": "93Nb", "quadrupole_coupling_size_MHz": 15.2, "highest_NQR_line_MHz": 2.35}, "V": {"Vzz_1e21_V_per_m2": -0.84, "asymmetry": 0.85, "isotope": "51V", "quadrupole_coupling_size_MHz": 1.05, "highest_NQR_line_MHz": 0.208}, "Pd1": {"Vzz_1e21_V_per_m2": 3.9, "asymmetry": 0.48, "isotope": "105Pd", "quadrupole_coupling_size_MHz": 62.2, "highest_NQR_line_MHz": 17.9}, "Pd2": {"Vzz_1e21_V_per_m2": -1.84, "asymmetry": 0.4, "isotope": "105Pd", "quadrupole_coupling_size_MHz": 29.4, "highest_NQR_line_MHz": 8.55}, "Pd3": {"Vzz_1e21_V_per_m2": -8.54, "asymmetry": 0.64, "isotope": "105Pd", "quadrupole_coupling_size_MHz": 136, "highest_NQR_line_MHz": 38.3}, "Pd4": {"Vzz_1e21_V_per_m2": -4.03, "asymmetry": 0.85, "isotope": "105Pd", "quadrupole_coupling_size_MHz": 64.3, "highest_NQR_line_MHz": 17.4}}}, "structure": {"cell": {"a": 14.042, "b": 3.912, "c": 6.23, "beta": 106.85}, "sites": [["Nb", "2a", 0, 0, 0], ["V", "4i", 0.2782, 0, 0.3571], ["Pd", "4i", 0.0991, 0, 0.4539], ["Pd", "4i", 0.1815, 0, 0.9167], ["Pd", "4i", 0.3598, 0, 0.809], ["Pd", "4i", 0.4555, 0, 0.2694]], "relaxed_in": "r²SCAN", "starting_structure": "a calculated one from the Alexandria database"}, "ground_state": {"method": "r²SCAN", "program": "our DFT code", "energy_above_hull_meV_per_atom": 34, "magnetic_order": "antiferromagnetic"}, "notes_on_the_results": {"notes": ["By Löwdin's projections, Nb's d orbitals hold 4.06 electrons, and dxy + dx²−y² − (dxz + dyz)/2 − dz² is −0.07, with z along the axis of Vzz. These counts move charge from anions to cations, so they compare only between sites with like neighbours, and to about 0.03 electron. A positive imbalance makes Vzz more positive, but uneven p orbitals, which aren't counted, often outweigh it.", "The gradient at Pd1, Pd2, Pd3 and Pd4 is what is left of large parts that cancel. In our repeats of gradients over 0.3 × 10²¹ V/m² that passed our other checks, our DFT code's and VASP's sizes differed by over a quarter at 3 of 36 sites of Pd and 12 of 55 of Pt.", "At V, Pd1, Pd2, Pd3 and Pd4, a coarser mesh of k-points may change the gradient by up to a quarter, or by 0.04 × 10²¹ V/m² where it is small.", "Where the asymmetry is near 1, Vzz's sign and axis say little.", "The remaining notes are on the crystal's structure and ground state.", "A non-collinear magnetic order, of which none was calculated, is likely to be lower.", "In its magnetic order, a distortion shifts atoms by up to 0.02 Å, which is averaged out in the structure that is given."]}, "run_times": {"this_property": ["Our DFT code, r²SCAN single point with electric field gradients (22 atoms, 648 k-points, spin-polarised): 5.1 min on 32 vCPUs (Intel Xeon).", "Our DFT code, r²SCAN single point with electric field gradients (22 atoms, 336 k-points, spin-polarised): 3.4 min on 16 vCPUs (AMD EPYC).", "Our DFT code, r²SCAN single point (22 atoms, 320 k-points, spin-polarised): 5.0 min on 16 vCPUs (AMD EPYC).", "Together these used 5.0 vCPU-hours."]}}